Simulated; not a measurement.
{"formula": "AuSbS2", "space_group": "R-3m", "property": "Bader charges", "method": {"name": "r²SCAN+rVV10, with Bader's analysis of the density", "program": "our DFT code", "known_error": "In our tests on over 100 crystals, our DFT code's and VASP's mean charges of an element differed by 0.01 e in the median, and by about 0.3 e at most, in perchlorates, where our DFT code's match a calculation with all the electrons."}, "notes": ["A Bader charge is not an oxidation state: in a salt it's usually smaller, and in an alloy it also counts how the atoms share the space.", "Our own script averages the atoms' charges, and gives any maximum of the density on a bond between two like atoms of a non-metal or metalloid to those atoms.", "The values leave out spin–orbit coupling.", "The remaining notes are on the crystal's structure and ground state.", "Without spin–orbit coupling, a narrow gap in r²SCAN+rVV10 of a compound of Sb, Te, Hg or Tl can be too wide as well as too narrow."], "caution": "The crystal's structure or ground state is in some doubt; see the notes after the results.", "values": {"mean_charges_e": {"Au": 0.17, "Sb": 1.32, "S": -0.75}, "mean_basin_volumes_Å3": {"Au": 32.5, "Sb": 20.2, "S": 25.9}}, "structure": {"cell": {"a": 4.031, "c": 22.321}, "sites": [["Au", "3a", 0, 0, 0], ["Sb", "3b", 0, 0, 0.5], ["S", "6c", 0, 0, 0.1015]], "relaxed_in": "r²SCAN+rVV10", "starting_structure": "a calculated one from the Alexandria database"}, "ground_state": {"method": "r²SCAN+rVV10", "program": "our DFT code", "energy_above_hull_meV_per_atom": 138, "magnetic_order": "none"}, "notes_on_the_results": {"notes": ["The remaining notes are on the crystal's structure and ground state.", "Another structure of this formula, one built by analogy in space group C2/c, lies 92 meV per atom below the crystal."]}, "run_times": {"this_property": ["Our DFT code, r²SCAN+rVV10 single point with Bader charges (4 atoms, 400 k-points): 11 s on 4 vCPUs (Intel Xeon)."]}}